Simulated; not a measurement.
{"formula": "MgSb4Se7", "space_group": "C2/m", "property": "Seebeck coefficient against doping and temperature", "of": {"carriers": "electrons"}, "method": {"name": "Boltzmann equation at a constant relaxation time, on r²SCAN's bands with spin–orbit coupling and without rVV10", "program": "The DFT code and BoltzTraP2 26.3.1", "known_error": "In our tests on 18 doped crystals with gaps under 1 eV in r²SCAN, it missed 76 measured coefficients by 24 μV/K in the median, and nine in ten by under 100. Our checks add no k-points between the lines that a note describes, so a value can occasionally be off by several times what they show, above all where many bands cross near an edge, as in a supercell."}, "notes": ["The undoped values hang on the gap, and the coefficient above all on the assumption that electrons and holes have the same relaxation time. At 300 K they hold only for a perfect crystal, since a real one's defects can outnumber so few carriers.", "Each mass is that of one parabolic band with as many electrons and the same conductivity or Seebeck coefficient. Those are of the electrons alone, and count the undoped crystal's own among them.", "The values without an axis are for grains of all orientations side by side. In so low a symmetry the axes are the conductivity's principal ones, which are found anew at each doping and temperature.", "While one sign of carrier conducts, the coefficient depends on how the relaxation time changes with energy, and not on its length. The second set of values has scattering in proportion to the density of states, which in doped crystals missed measurements by more, nearly always falling short, and sometimes had the wrong sign.", "Doping only moves the Fermi level in the static crystal's bands, which is crude at 10²¹ per cm³. Phonon drag and polarons are left out, and whether the crystal can be so doped or so heated isn't calculated.", "The remaining notes are on the crystal's structure and ground state.", "Without spin–orbit coupling, a narrow gap in r²SCAN+rVV10 of a compound of Sb, Te, Hg or Tl can be too wide as well as too narrow.", "With spin–orbit coupling a gap in r²SCAN+rVV10 is usually too narrow, so it needn't be nearer the real one than the gap without."], "caution": "Some of these results are doubtful; see the notes after them.", "values": {"net_doping_per_cm3": [1e+18, 1e+19, 1e+20, 1e+21], "seebeck_coefficient_microvolt_per_K": {"300 K": [-279, -127, -45, null], "600 K": [-343, -222, -99, null], "900 K": [-170, -248, -153, null]}, "seebeck_coefficient_with_scattering_by_density_of_states_microvolt_per_K": {"300 K": [-206, -52, -1, null], "600 K": [-290, -126, -17, null], "900 K": [-227, -173, -44, null]}, "seebeck_coefficient_by_axis_microvolt_per_K": {"best conducting": {"300 K": [-285, -134, -49, null], "600 K": [-350, -232, -104, null], "900 K": [-174, -256, -156, null]}, "second": {"300 K": [-277, -124, -37, null], "600 K": [-351, -214, -88, null], "900 K": [-196, -245, -142, null]}, "third": {"300 K": [-255, -94, -46, null], "600 K": [-268, -183, -102, null], "900 K": [-44, -192, -163, null]}}, "conductivity_over_relaxation_time_1e18_per_ohm_m_s": {"300 K": [0.17, 1.4, 9.0, null], "600 K": [0.16, 1.2, 8.3, null], "900 K": [0.62, 1.2, 7.5, null]}, "conductivity_over_relaxation_time_by_axis_1e18_per_ohm_m_s": {"best conducting": {"300 K": [0.27, 2.5, 17, null], "600 K": [0.27, 2.1, 16, null], "900 K": [1.2, 2.2, 15, null]}, "second": {"300 K": [0.17, 1.5, 8.1, null], "600 K": [0.15, 1.2, 7.4, null], "900 K": [0.56, 1.1, 6.6, null]}, "third": {"300 K": [0.055, 0.4, 1.3, null], "600 K": [0.041, 0.28, 1.4, null], "900 K": [0.16, 0.25, 1.3, null]}}, "undoped_seebeck_coefficient_microvolt_per_K": {"300 K": -310, "600 K": -193, "900 K": -145}, "undoped_seebeck_coefficient_with_scattering_by_density_of_states_microvolt_per_K": {"300 K": -632, "600 K": -349, "900 K": -232}, "undoped_seebeck_coefficient_by_axis_microvolt_per_K": {"best conducting": {"300 K": -293, "600 K": -187, "900 K": -148}, "second": {"300 K": -437, "600 K": -262, "900 K": -176}, "third": {"300 K": -85, "600 K": -22, "900 K": -10}}, "undoped_conductivity_over_relaxation_time_1e18_per_ohm_m_s": {"300 K": 0.00028, "600 K": 0.073, "900 K": 0.59}, "undoped_conductivity_over_relaxation_time_by_axis_1e18_per_ohm_m_s": {"best conducting": {"300 K": 0.00046, "600 K": 0.13, "900 K": 1.1}, "second": {"300 K": 0.00026, "600 K": 0.067, "900 K": 0.52}, "third": {"300 K": 0.00011, "600 K": 0.023, "900 K": 0.15}}, "undoped_carriers_of_each_sign_per_cm3": {"300 K": 1200000000000000.0, "600 K": 4.3e+17, "900 K": 4.6e+18}, "fermi_level_above_the_conduction_band_bottom_eV": {"300 K": [-0.01, 0.08, 0.25, null], "600 K": [-0.09, 0.03, 0.23, null], "900 K": [-0.1, -0.03, 0.19, null]}, "conductivity_mass_in_electron_masses": {"300 K": [0.17, 0.2, 0.31, null], "600 K": [0.22, 0.24, 0.34, null], "900 K": [0.28, 0.29, 0.37, null]}, "seebeck_mass_in_electron_masses": {"300 K": [0.19, 0.23, 0.33, null], "600 K": [0.25, 0.27, 0.38, null], "900 K": [0.33, 0.34, 0.45, null]}, "highest_power_factor_over_relaxation_time_1e10_W_per_m_K2_s": {"300 K": 4.2, "600 K": 16, "900 K": 32}, "doping_at_that_power_factor_per_cm3": {"300 K": 6e+20, "600 K": 7e+20, "900 K": 8e+20}, "seebeck_coefficient_at_that_power_factor_microvolt_per_K": {"300 K": -35, "600 K": -67, "900 K": -92}, "with_a_coefficient_of_at_least_100_microvolt_per_K": {"highest_power_factor_over_relaxation_time_1e10_W_per_m_K2_s": {"300 K": 2.5, "600 K": 8.1, "900 K": 29}, "doping_at_that_power_factor_per_cm3": {"300 K": 2e+19, "600 K": 1e+20, "900 K": 6e+20}, "seebeck_coefficient_at_that_power_factor_microvolt_per_K": {"300 K": -100, "600 K": -100, "900 K": -101}}, "gap_of_these_bands_eV": 0.42}, "structure": {"cell": {"a": 13.326, "b": 4.019, "c": 12.478, "beta": 105.13}, "sites": [["Mg", "2a", 0, 0, 0], ["Sb", "4i", 0.1251, 0, 0.4384], ["Sb", "4i", 0.3304, 0, 0.155], ["Se", "2d", 0, 0.5, 0.5], ["Se", "4i", 0.0262, 0, 0.7974], ["Se", "4i", 0.2599, 0, 0.6401], ["Se", "4i", 0.3503, 0, 0.9516]], "relaxed_in": "r²SCAN+rVV10", "starting_structure": "a calculated one, made by putting other elements into a structure from the Materials Project or the Crystallography Open Database and relaxing it with the learned potential PET-OMat"}, "ground_state": {"method": "r²SCAN+rVV10", "program": "dft", "energy_above_hull_meV_per_atom": 13, "magnetic_order": "none"}, "notes_on_the_results": {"notes": ["The undoped crystal's own electrons and holes change the coefficient by 10 μV/K or more up to 10¹⁸ per cm³ at 600 K and up to 10¹⁹ at 900 K, and the second set's often at heavier doping and lower temperature too. Those values hang on the gap, and on giving electrons and holes the same relaxation time. r²SCAN usually makes a gap too narrow. HSE06 gives these bands a gap of 0.57 eV.", "The bands have a gap of 0.42 eV, against a gap of 0.55 eV without spin–orbit coupling.", "The sums count the calculated bands' states within 1.2 eV of the band edges, with BoltzTraP2's limit on the Fermi function's argument (fd._FD_XMAX) set to 60. For the second set, our script finds the mean squared velocity at each energy in bins of 0.005 meV, on up to eight randomly shifted k-meshes.", "BoltzTraP2 interpolated the bands from 3,379 k-points that symmetry leaves distinct, and misses further points near the edges by about 1 meV. The crystal's lattice planes lie up to 12.0 Å apart, so each k-point near a band edge was put on a line of 16 across the zone, at right angles to those planes. As a check, the sums were repeated with lines of half as many, and with a Fourier series that is smoother from one line to the next, each time with other random shifts. That changes the given tables of Seebeck coefficients and conductivities by 2% or less, with a coefficient's size taken as at least 86 μV/K and at most 500.", "A null Seebeck coefficient at one doping is where the Fermi level would lie over 0.5 eV beyond the gap, which wasn't calculated.", "The highest power factor is sought among the dopings of 10¹⁷ to 10²¹ per cm³ that give the coefficient the carriers' own sign, and leave the Fermi level within 0.5 eV of the gap. At 300, 600 and 900 K it is still rising at one of those limits. At 300, 600 and 900 K its coefficient is under 100 μV/K in size, so the carriers' own conduction of heat would leave a poor thermoelectric."]}, "run_times": {"this_property": ["r²SCAN single point, 2 runs (12 atoms): 9 s (36 k-points) and 19 s (120 k-points) on 4 vCPUs (AMD EPYC).", "r²SCAN single point with band energies, 2 runs (12 atoms, 80 k-points): 9 s (bands at 29 k-points) and 18 s (bands at 139 k-points) on 16 vCPUs (AMD EPYC).", "r²SCAN single point with band energies (12 atoms, 80 k-points, bands at 15 k-points): 17 s on 4 vCPUs (AMD EPYC).", "r²SCAN+SOC single point with band energies, 5 runs (12 atoms, 80 k-points): from 23 s (bands at 24 k-points) to 69 s (bands at 133 k-points) on 16 vCPUs, summing to 4.4 min.", "r²SCAN+SOC single point with band energies, 14 runs (12 atoms, 80 k-points): from 64 s (bands at 210 k-points) to 4.3 min (bands at 209 k-points) on 16 vCPUs (Intel Xeon), summing to 35 min.", "BoltzTraP2, band interpolation and Boltzmann transport (12 atoms, 9 bands, 3,379 irreducible k-points): 2.2 min on 16 vCPUs (AMD EPYC).", "BoltzTraP2, band interpolation and Boltzmann transport, 2 runs (12 atoms, 9 bands): 81 s (1,695 irreducible k-points) and 89 s (3,379 irreducible k-points) on 4 vCPUs (AMD EPYC).", "Together these used 11 vCPU-hours."]}}